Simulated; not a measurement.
{"formula": "Bi3GaS6", "space_group": "Cmc2_1", "property": "point defect", "of": {"defect": "Sn on Bi's site", "site": ["Bi", "8b", 0.1861, 0.3959, 0.0706]}, "method": {"name": "r²SCAN+rVV10 supercell at one k-point, searched from several starting structures in PBEsol, corrected for its size, and set against HSE06's band edges", "program": "VASP 6.6.1, with our DFT code for the band edges and the permittivity, and pydefect 0.10.1 for the correction"}, "notes": ["Only the nearest neighbours are listed, so longer bonds may be left out.", "The remaining notes are on the crystal's structure and ground state.", "Without spin–orbit coupling, the gap in r²SCAN+rVV10 of a compound of Pb, Bi or Po can be far wider than the real one, as it is in PbTe and Bi₂Te₃.", "With spin–orbit coupling a gap in r²SCAN+rVV10 is usually too narrow, so it needn't be nearer the real one than the gap without."], "caution": "Some of these results are doubtful; see the notes after them.", "structure": {"cell": {"a": 10.984, "b": 13.597, "c": 6.538}, "sites": [["Bi", "4a", 0, 0.1019, 0], ["Bi", "8b", 0.1861, 0.3959, 0.0706], ["Ga", "4a", 0, 0.3022, 0.6146], ["S", "4a", 0, 0.2798, 0.2744], ["S", "4a", 0, 0.4553, 0.7572], ["S", "8b", 0.1608, 0.028, 0.2877], ["S", "8b", 0.1639, 0.2353, 0.7826]], "relaxed_in": "r²SCAN+rVV10", "starting_structure": "a calculated one from the Alexandria database"}, "values": {"host_band_gap_eV": 2.14, "stable_charges": [1, -1], "transition_levels": [{"charges": "+1/-1", "above_valence_band_eV": 1.11, "below_conduction_band_eV": 1.03}], "formation_energy_with_fermi_level_at_valence_band_top_eV": {"+1": -0.46, "0": 0.77, "-1": 1.77}, "formation_energy_with_fermi_level_in_mid_gap_eV": 0.61, "growth_for_these_energies": {"favours_the_defect": "most", "chemical_potentials_from_elements_at_0_K_eV": {"Sn": -0.82, "Bi": -0.58}, "in_equilibrium_with": ["the phases into which the crystal would decompose, in its place", "solid Bi₂S₃ from the Materials Project", "solid Ga₂S₃ from the Materials Project", "solid SnS₂ from the Materials Project", "solid Ga₄SnS₇"]}, "capture_of_a_carrier": {"charge_before": 0, "captures": "electron", "zero_phonon_line_eV": 1.14, "relaxation_energy_eV": 0.37, "mean_phonon_energy_meV": 27, "huang_rhys_factor": 13.6, "classical_barrier_to_nonradiative_capture_eV": 0.41, "emission_peak_if_radiative_eV": 0.77, "emission_width_at_300_K_eV": 0.34}}, "ground_state": {"method": "r²SCAN+rVV10", "program": "our DFT code", "energy_above_hull_meV_per_atom": 34, "magnetic_order": "none"}, "notes_on_the_results": {"notes": ["Charges from +1 to −1 were calculated, in a supercell of 60 atoms whose images lie 10.9 Å apart. There, at one mean-value k-point, away from Γ, VASP relaxed ten defect structures with PBEsol, and then, with r²SCAN+rVV10, the best at each charge that the defect held. A relaxation stops, often at its first step in the second functional, once it is predicted to gain under 4 meV more in the first or 8 meV in the second, and that gain is counted. One that runs out of steps may have up to 50 meV left. The size correction (after Kumagai and Oba) uses a static permittivity of 40 to 90 by axis. Of two sites it is on the one that is lowest at a charge of −1, by 0.20 eV in PBEsol. Its other charges were started only there, and on another site its levels may differ.", "Aligned by the mean electrostatic potential, HSE06's valence-band top lies 0.29 eV below r²SCAN+rVV10's, and its conduction-band bottom 0.14 eV above r²SCAN+rVV10's, whose gap is 1.71 eV with the supercell's settings. These values leave out spin–orbit coupling, which narrows the ground state's gap by 0.51 eV. Unless it is said below, a deep level stays put while those edges move, so its depth changes by that edge's shift.", "The level (+1/−1) takes more than one electron at once (negative U), and there the charge 0 lies 0.11 eV higher.", "At a charge of −1, it has 7 S at 2.73 to 3.17 Å, where Bi had 7 S at 2.71 to 3.12 Å. At a charge of +1, it has 6 S at 2.54 to 2.72 Å, where Bi had 7 S at 2.71 to 3.12 Å (of which 1 S is now 3.66 Å away), and lies 0.3 Å off the site.", "These energies put the crystal 34 meV per atom above its competing phases of other formulas, so it is taken as level with them, which narrows the chemical potentials' range or fixes them.", "At a charge of 0 the defect can capture an electron from the conduction-band bottom, which frees 1.14 eV. The atoms then move, by 3.1 amu^½ Å in mass-weighted distance, and give 0.37 eV to phonons, so the emission peaks at 0.77 eV. Of that relaxation, 0.11 eV is the correction for the cell's size, mostly for the ions' polarisation beyond it. The motion and its forces are only those within the cell. By the forces that set off that motion, the phonons' mean energy is 27 meV, and so the Huang–Rhys factor is 14. That makes the band 0.23 eV wide at half its height in the cold, and 0.34 eV at 300 K. The two states' parabolas cross 0.41 eV up, which is the classical barrier to capture without light. Any error in HSE06's gap passes into these energies. This capture is at the level (0/−1), 1.00 eV above the valence-band top and 1.14 eV below the conduction-band bottom. That isn't among the levels above, since the state at a charge of 0 misses being stable by 0.11 eV where it comes nearest. In that state, with one unpaired electron and 45% of the atoms' spin on one Sn and one S, it has 6 S at 2.61 to 3.10 Å, where Bi had 7 S at 2.71 to 3.12 Å (of which 1 S is now 3.33 Å away). Stiff modes rule the phonons' mean energy, so the Huang–Rhys factor is a lower bound. In our tests in GaN, this method's emission peaks were 0.15 to 0.9 eV too low.", "With the Fermi level less than 0.46 eV above the valence-band top, or less than 0.38 eV below the conduction-band bottom, its energy is below zero, so it would form until it had pushed the Fermi level back."], "on_the_method": {"known_error": "Twenty donors' levels were 0.15 eV from measured ones on average, but the seven deeper than 0.1 eV were 0.4 off and the worst 1.4; formation energies were 0.5 eV off for Schottky and Frenkel pairs, nearly all in halides, and a like calculation of neutral oxygen vacancies was 0.8 eV off."}}, "run_times": {"this_property": ["Our DFT code, r²SCAN single point, 2 runs (20 atoms): 16 s (24 k-points) and 53 s (90 k-points) on 4 vCPUs (AMD EPYC).", "Our DFT code, r²SCAN single point with band energies, 2 runs (20 atoms, 24 k-points): 20 s (bands at 36 k-points) and 21 s (bands at 50 k-points) on 16 vCPUs (AMD EPYC).", "Our DFT code, r²SCAN single point with band energies (20 atoms, 24 k-points, bands at 7 k-points): 23 s on 4 vCPUs (AMD EPYC).", "Our DFT code, HSE06 single point with band energies (20 atoms, 36 k-points, bands at 6 k-points): 2.6 min on 32 vCPUs (Intel Xeon).", "Our DFT code, r²SCAN single point with band energies (20 atoms, 54 k-points, bands at 4 k-points): 37 s on 4 vCPUs (Intel Xeon).", "Our DFT code, r²SCAN DFPT Γ-point phonons, permittivity and Born charges with their ground state (20 atoms, 36 k-points, further k-points of its own for the field's response): 2.5 min on 16 vCPUs (Intel Xeon).", "Our DFT code, r²SCAN DFPT Γ-point phonons with their ground state (20 atoms, 120 k-points): 8.0 min on 16 vCPUs (Intel Xeon).", "pydefect, finite-size charge corrections, 11 runs: 2 to 3 s each on 4 vCPUs, summing to 24 s.", "Its runs, timed or not, include those on the perfect crystal, and any on an element, but not those behind its hull of competing phases."]}}